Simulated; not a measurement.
{"formula": "Ag2OsBr6", "space_group": "R-3", "property": "refractive index and optical absorption", "method": {"name": "r²SCAN+rVV10 by independent particles, moved to HSE06's gap, without excitons, local fields, phonons or spin–orbit coupling", "program": "dft", "known_error": "We have no test on magnets, and in our tests on 54 other crystals with direct gaps over 1.2 eV, it missed the refractive index measured below the gap by 3% on average."}, "notes": ["The shift exceeds the gap that it corrects, so the strength of the absorption near the edge is uncertain. Where that absorption is strong, the index is uncertain too, even at long wavelengths. In a magnet one shift for all transitions is crude, and those within an ion's own shell, which colour many such crystals, are missing. Its magnetic order, with its orbitals, has less symmetry than the given structure, and so adds to any difference between polarisations. Domains, or warmth, would average that part out. Local fields would lower the index and the absorption most for light polarised perpendicular to its layers. In our tests on four layered semiconductors, that index less the one within the layers was 0.2 to 0.6 too high, so a large birefringence may be half the real one, and a small one many times too small or of the wrong sign. If p, d or f levels of Os form a band edge, spin–orbit coupling mixes them, which can brighten a weak or forbidden transition, though not one that parity forbids, and can shrink the spread between polarisations.", "Spin–orbit coupling, which is left out, may change the gap and this spectrum.", "The onsets share the error of HSE06's gap. In our one test on a magnet of a 4d or 5d metal HSE06's gap was about 2 eV wider than the measured one, and in 44 magnetic insulators of 3d metals it missed by 0.7 eV on average.", "The remaining notes are on the crystal's structure and ground state.", "Without a U, the gap in r²SCAN+rVV10 of a compound with moments on an open d shell can be several times too narrow.", "The magnetic orders were compared without spin–orbit coupling, which is strong on Os, and can change which is lowest.", "r²SCAN+rVV10 can choose the wrong magnetic order, or give one to a crystal that really has none."], "caution": "Some of these results are doubtful; see the notes after them.", "structure": {"cell": {"a": 6.862, "c": 17.364}, "sites": [["Ag", "6c", 0, 0, 0.3075], ["Os", "3a", 0, 0, 0], ["Br", "18f", 0.0307, 0.3104, 0.0829]], "relaxed_in": "r²SCAN+rVV10", "starting_structure": "a calculated one, made by putting other elements into a structure from the Materials Project or the Crystallography Open Database and relaxing it with the learned potential PET-OMat"}, "values": {"refractive_index_at_long_wavelengths": 2.77, "electronic_permittivity": 7.67, "refractive_index_at_589_nm": 1.89, "refractive_index_at_589_nm_by_polarisation": {"across c": 1.81, "along c": 2.16}, "birefringence_at_long_wavelengths": 0.622, "birefringence_at_589_nm": 0.529, "abbe_number": null, "onset_of_direct_absorption_at_1_per_μm_eV": 1.19, "onset_above_band_gap_eV": 0.02, "onset_of_direct_absorption_at_10_per_μm_eV": 1.28, "direct_absorption_at_589_nm_per_μm": 31, "efficiency_of_an_ideal_solar_cell_0.5_μm_thick_by_direct_absorption_percent": 32.8}, "ground_state": {"method": "r²SCAN+rVV10", "program": "dft", "energy_above_hull_meV_per_atom": 2, "magnetic_order": "antiferromagnetic"}, "notes_on_the_results": {"notes": ["Every transition is moved up by 0.93 eV, which makes the least direct gap 1.17 eV, as in HSE06. That is also its band gap.", "The transition across r²SCAN+rVV10's least direct gap is forbidden or nearly so: its Kane energy 2|p|²/m is under 0.01 eV. No transition at that point up to 3.0 eV higher has a mean Kane energy of 1 eV.", "Some polarisation reaches 1 per μm at 1.17 eV, and at 1.28 eV all of them do, a spread of 0.11 eV. By axis, it is first reached at 1.18 eV across c and 1.25 eV along c.", "Up to 8 eV, the mean ε₂, smoothed by 0.1 eV, has peaks of 8.7 at 1.4 eV, 7.0 at 1.9 eV, 1.6 at 3.2 eV and 4.6 at 6.1 eV.", "Light of 589 nm lies above the direct gap, so the index there is the real part of a complex one, which we haven't tested and which can change fast with the wavelength. The mean index doesn't rise from 656 nm to 486, where it is 2.65 and 1.74, so it has no Abbe number.", "Sunlight (AM1.5G) offers 41.5 mA/cm² above the band gap of 1.17 eV, of which a film 500 nm thick on a mirror, with no reflection at its front, absorbs 40.8. With only the radiative loss of a perfect absorber with that gap, a film's efficiency would be 32.8%. That is as uncertain as the absorption near the edge.", "The order of its spins splits polarisations that the given structure makes alike, so the spread of the onsets is unsure, and the birefringence may owe something to that order.", "The remaining notes are on the crystal's structure and ground state.", "The crystal's relaxation moved far from the starting structure.", "In its magnetic order, a distortion strains the crystal by up to 0.5% and shifts atoms by up to 0.04 Å, which is averaged out in the structure that is given."]}, "run_times": {"this_property": ["HSE06 single point with band energies (18 atoms, 18 k-points, bands at 8 k-points, spin-polarised): 2.9 min on 16 vCPUs (AMD EPYC).", "r²SCAN+rVV10 single point with independent-particle optics (18 atoms, 216 k-points, 191 bands, k·p interpolation between the k-points, spin-polarised): 4.4 min on 16 vCPUs (Intel Xeon).", "r²SCAN+rVV10 single point with independent-particle optics (18 atoms, 216 k-points, 1 k-point for the optics, 33 empty bands, spin-polarised): 2.5 min on 16 vCPUs (Intel Xeon).", "Together these used 2.6 vCPU-hours."]}}